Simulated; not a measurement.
{"material": "amorphous Hf₇₂W₂₈ oxide", "family": "optical oxide films and glasses", "design": {"base": "Hf", "second": "W", "second_percent": 28, "third": null, "third_percent": 0, "fourth": null, "fourth_percent": 0}, "nominal_atomic_percent": {"Hf": 21.95, "O": 69.51, "W": 8.54}, "method": "One cell of this glass, which learned potentials quenched from the melt and DFT then relaxed. One cell's values scatter about the glass's. Springs kept the hot anions from pairing. So fast a quench leaves more disorder than a real glass has, and the composition may really crystallise or unmix. VASP then calculated the cells in r²SCAN+rVV10 at one k-point, without spin. A cell counts as relaxed if no force is over 0.15 eV/Å. A learned potential proposes how the ions follow a strain or a field, and directions in which it slides are pinned. That can leave one cell's modulus a fifth too high. The moduli are Voigt's averages, an upper bound. Neighbours are counted within 1.32 times the cation's usual distance to its three nearest anions, and their means are over the cations. The mean bond length averages each kind of bond's median. The formation energy is from the elements' crystals and molecules, whose runs had their own cutoff and k-meshes, with no correction. The electrons' responses are plain r²SCAN's. The spectrum is of independent electrons on a finer mesh, with the empty bands raised by HSE06's shift. Tauc's line is fitted where α is 30,000 to 200,000 per cm, and no gap is given where it ends well below the cells' lowest transitions. The index is at 633 nm, from ε∞ in a finite field, with that spectrum's dispersion.", "check_against_measurements": {"summary": "Against measurements on dense films and bulk glasses of oxides and oxynitrides, this method's mean error, and its root-mean-square error in a change, were: density 1% low and 5% (45 cases); Young's modulus 18% low and 21% (29 cases); index 1% high and 3% (34 cases); dielectric constant κ 3% low and 37% (76 cases); Tauc gap 13% low and 23% (31 cases, and 1 with no value). Over amorphous materials of all sorts, they were 1% high and 2% for 50 bond lengths, and 1% high and 13% for 53 coordination numbers. No formation energy or thermal conductivity was compared.", "properties": {"density": {"bar": "met", "least_change_taken_as_resolved": "12%"}, "Young's modulus": {"bar": "missed, with an error in a change of 21% (23% among films), against a bar of 11% and 64% for predicting no change", "least_change_taken_as_resolved": "26%"}, "refractive index": {"bar": "missed, with an error in a change of 4.1% among films, against a bar of 3.5% and 19% for predicting no change", "least_change_taken_as_resolved": "7%"}, "dielectric constant κ": {"bar": "missed, with an error in a change of 37% (45% among films), against a bar of 15% and 90% for predicting no change", "least_change_taken_as_resolved": "57%"}, "Tauc gap": {"bar": "missed, with an error in a change of 23%, against a bar of 9% and 39% for predicting no change", "least_change_taken_as_resolved": "26%"}, "mean bond length": {"bar": "missed, with an error in a change of 2.7% among films, against a bar of 2% and 22% for predicting no change", "least_change_taken_as_resolved": "4%"}, "mean coordination number": {"bar": "missed, with an error in a change of 13% (15% among films), against a bar of 10% and 69% for predicting no change", "least_change_taken_as_resolved": "17%"}}}, "atoms_in_the_cell": {"Hf": 22, "O": 71, "W": 9}, "density_g_per_cm3": 7.912, "youngs_modulus_gpa": 102.914, "mean_coordination": 5.903, "mean_bond_length_angstrom": 2.023, "formation_energy_ev_per_atom": -3.185, "static_dielectric_constant": 15.117, "refractive_index": 2.027, "tauc_gap_ev": 4.309, "bulk_modulus_gpa": 83.337, "shear_modulus_gpa": 39.76, "electronic_dielectric_constant": 3.954, "hse06_gap_between_levels_at_gamma_ev": 4.135, "failures": [], "structure_from_the_learned_potential": {"cubic_cell_side_angstrom": 11.271, "positions_angstrom": {"Hf": [[9.822, 6.704, 1.21], [6.262, 4.795, 0.811], [7.084, 4.416, 6.402], [9.314, 3.702, 1.366], [4.896, 3.727, 9.367], [0.108, 10.853, 6.193], [11.168, 3.895, 9.862], [10.27, 4.661, 6.795], [9.542, 1.258, 9.283], [0.105, 5.925, 3.984], [7.489, 10.945, 2.774], [7.866, 10.111, 7.723], [9.228, 1.94, 4.306], [7.734, 6.524, 9.198], [8.436, 9.254, 10.858], [10.567, 10.083, 2.555], [6.232, 2.703, 3.772], [6.139, 1.452, 7.548], [4.19, 10.843, 9.468], [9.483, 8.331, 4.929], [2.305, 4.661, 6.736], [4.537, 5.533, 3.616]], "O": [[8.865, 3.605, 5.734], [4.039, 4.811, 11.153], [2.77, 5.472, 2.459], [3.678, 8.365, 2.447], [8.578, 9.436, 3.492], [4.24, 8.503, 6.261], [8.577, 5.532, 7.674], [6.163, 4.744, 4.658], [0.538, 4.489, 5.384], [11.127, 0.229, 10.447], [6.376, 1.352, 2.085], [8.993, 10.474, 9.386], [9.831, 8.915, 0.986], [10.248, 7.558, 3.17], [4.635, 1.758, 8.885], [2.572, 0.119, 10.735], [1.324, 9.222, 6.846], [7.746, 10.958, 0.677], [6.284, 2.605, 5.854], [7.584, 1.468, 9.957], [5.385, 2.866, 11.19], [9.926, 3.125, 8.401], [7.431, 8.446, 8.918], [11.224, 0.527, 8.021], [10.336, 6.524, 5.622], [7.571, 3.179, 0.606], [3.405, 5.18, 5.173], [2.824, 7.151, 0.441], [6.108, 6.395, 7.109], [5.269, 0.336, 11.024], [1.608, 7.345, 3.938], [4.584, 0.606, 6.388], [6.468, 3.506, 8.126], [0.556, 4.759, 8.022], [9.55, 9.631, 6.562], [2.336, 6.7, 7.334], [10.221, 5.01, 0.007], [4.572, 9.201, 11.181], [2.688, 2.646, 6.39], [5.342, 6.546, 1.682], [5.285, 4.004, 2.446], [8.064, 5.578, 1.335], [3.427, 8.915, 8.901], [9.075, 7.214, 10.499], [0.7, 6.543, 1.456], [8.131, 3.198, 3.113], [7.777, 7.172, 5.222], [11.04, 9.729, 4.451], [10.664, 2.702, 2.8], [6.347, 5.393, 10.093], [6.956, 8.218, 0.503], [3.559, 4.48, 8.239], [1.433, 5.164, 10.438], [6.723, 9.339, 6.125], [2.537, 0.033, 8.247], [7.474, 0.931, 4.377], [10.689, 1.187, 5.346], [8.129, 0.841, 7.514], [1.39, 2.469, 9.635], [5.887, 9.669, 2.468], [1.67, 3.366, 1.129], [5.291, 7.327, 4.272], [5.962, 10.773, 8.384], [10.058, 2.5, 10.972], [0.767, 0.469, 2.007], [2.031, 0.036, 5.3], [1.128, 9.262, 1.897], [9.427, 0.47, 2.731], [4.406, 1.693, 4.004], [1.998, 2.295, 3.817], [10.206, 5.113, 2.635]], "W": [[3.286, 1.307, 5.383], [1.063, 2.175, 2.362], [6.136, 7.672, 5.801], [1.984, 7.775, 2.217], [2.499, 5.366, 0.559], [5.322, 8.434, 1.293], [1.342, 0.684, 9.534], [6.576, 1.432, 0.21], [2.815, 8.382, 7.318]]}}, "structure_relaxed_by_dft": {"cubic_cell_side_angstrom": 11.213, "positions_angstrom": {"Hf": [[9.733, 6.668, 1.187], [6.198, 4.748, 0.812], [7.043, 4.416, 6.374], [9.264, 3.676, 1.365], [4.863, 3.699, 9.337], [0.114, 10.778, 6.149], [11.129, 3.889, 9.809], [10.227, 4.64, 6.722], [9.495, 1.264, 9.23], [0.151, 5.892, 3.917], [7.437, 10.898, 2.783], [7.849, 10.065, 7.674], [9.185, 1.928, 4.306], [7.631, 6.487, 9.104], [8.386, 9.197, 10.779], [10.506, 10.019, 2.514], [6.181, 2.691, 3.759], [6.127, 1.458, 7.525], [4.183, 10.768, 9.419], [9.439, 8.268, 4.888], [2.293, 4.616, 6.697], [4.515, 5.537, 3.59]], "O": [[8.806, 3.578, 5.696], [4.001, 4.791, 11.1], [2.718, 5.491, 2.474], [3.668, 8.345, 2.465], [8.512, 9.363, 3.451], [4.226, 8.427, 6.246], [8.555, 5.512, 7.624], [6.13, 4.746, 4.625], [0.554, 4.453, 5.316], [11.067, 0.233, 10.417], [6.337, 1.351, 2.087], [8.97, 10.426, 9.322], [9.795, 8.865, 0.941], [10.21, 7.539, 3.13], [4.605, 1.733, 8.85], [2.565, 0.081, 10.687], [1.288, 9.154, 6.829], [7.711, 10.911, 0.664], [6.206, 2.621, 5.833], [7.51, 1.454, 9.855], [5.337, 2.854, 11.156], [9.889, 3.104, 8.348], [7.366, 8.434, 8.901], [11.166, 0.502, 7.985], [10.308, 6.486, 5.564], [7.532, 3.131, 0.591], [3.399, 5.206, 5.162], [2.809, 7.142, 0.446], [6.099, 6.377, 7.14], [5.21, 0.34, 10.999], [1.593, 7.381, 3.95], [4.591, 0.556, 6.37], [6.449, 3.499, 8.101], [0.56, 4.721, 7.958], [9.513, 9.57, 6.516], [2.299, 6.64, 7.337], [10.182, 4.992, 0.012], [4.61, 9.142, 11.094], [2.699, 2.61, 6.346], [5.303, 6.496, 1.676], [5.213, 3.971, 2.444], [8.006, 5.518, 1.331], [3.395, 8.835, 8.895], [8.984, 7.156, 10.422], [0.691, 6.515, 1.469], [8.083, 3.171, 3.102], [7.747, 7.091, 5.225], [10.978, 9.686, 4.411], [10.625, 2.698, 2.818], [6.293, 5.351, 10.046], [6.973, 8.162, 0.608], [3.538, 4.456, 8.199], [1.424, 5.204, 10.34], [6.7, 9.307, 6.068], [2.547, 0.006, 8.19], [7.429, 0.926, 4.393], [10.672, 1.207, 5.333], [8.106, 0.844, 7.433], [1.391, 2.452, 9.575], [5.809, 9.676, 2.469], [1.623, 3.417, 1.101], [5.303, 7.331, 4.218], [5.954, 10.714, 8.352], [10.015, 2.49, 10.918], [0.753, 0.477, 1.978], [2.035, 11.195, 5.254], [1.126, 9.247, 1.845], [9.371, 0.472, 2.719], [4.397, 1.62, 3.961], [2.014, 2.283, 3.792], [10.135, 5.089, 2.624]], "W": [[3.296, 1.251, 5.356], [1.069, 2.177, 2.339], [6.104, 7.64, 5.782], [1.976, 7.763, 2.218], [2.452, 5.357, 0.555], [5.306, 8.396, 1.306], [1.337, 0.655, 9.484], [6.55, 1.413, 0.212], [2.786, 8.32, 7.304]]}}, "run_times": ["melt and quench on the learned potential PET-MAD-S 1.6 (with VASP's single points, to correct its pressure), 6 runs (98 to 102 atoms): 6,976 to 23,292 s each on 4 vCPUs (AMD EPYC).", "r²SCAN+rVV10 relaxation in VASP, 6 runs (98 to 102 atoms): 517 to 1,484 s each on 16 vCPUs (AMD EPYC).", "r²SCAN response to a field in VASP, 4 runs (98 to 102 atoms): 2,393 to 4,867 s each on 16 vCPUs (AMD EPYC, Intel Xeon).", "r²SCAN response to a field in VASP (again, by damped steps, as the Born charges had missed their sum rule) (102 atoms): 4,271 s on 16 vCPUs (AMD EPYC).", "r²SCAN+rVV10 force constants in VASP, 4 runs (98 to 102 atoms): 659 to 1,352 s each on 16 vCPUs (AMD EPYC, Intel Xeon).", "r²SCAN+rVV10 elastic constants in VASP, 6 runs (98 to 102 atoms): 1,115 to 2,015 s each on 16 vCPUs (AMD EPYC, Intel Xeon).", "HSE06 levels in VASP, 4 runs (98 to 102 atoms): 232 to 283 s each on 16 vCPUs (AMD EPYC).", "r²SCAN optical spectrum in VASP, 4 runs (98 to 102 atoms): 657 to 1,189 s each on 16 vCPUs (AMD EPYC)."]}